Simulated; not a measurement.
{"formula": "CsMnIO6", "space_group": "P312", "property": "magnetic ground state among collinear orders", "method": {"name": "r²SCAN", "program": "dft", "known_error": "On insulators without a U in our tests, it told rightly whether a magnet has a net moment or is an antiferromagnet in 124 of 135, missed measured ordered moments by 0.4 μB on average, and gave an order to 9 of 22 that really have none. Its competing phases and elements may have used any of our builds. Put on one zero, their energies agreed within 0.13 meV per atom in nine of ten, but about one magnetic run in fifty ended in another state."}, "notes": ["The moments are spins alone, and a site's is that within a sphere whose radius is about 0.4 of its atom's shortest bond.", "The values with spin–orbit coupling rest on a further run, with no atom moved and the spins started along c. All the others leave it out.", "The nearest spins form triangles, whose three spins can't all be opposed. So a non-collinear order, which this search leaves out, may be lower."], "caution": "Some of these results are doubtful; see the notes after them.", "values": {"magnetic_order": "antiferromagnetic", "kind_of_order_is_decided_in_this_method": true, "net_moment_μB_per_formula_unit": 0.0, "site_moments_μB": {"Mn": [2.49, -2.49]}, "with_spin_orbit": {"sizes_of_spin_moments_μB": {"Mn": 2.49}}, "without_it_on_the_same_k_points": {"sizes_of_spin_moments_μB": {"Mn": 2.49}}, "list_of_orders": [{"order": "the ground state's order (spins opposed in 2/3 of the Mn–Mn pairs at 5.04 Å and none at 6.86 Å)", "energy_meV_per_magnetic_atom": -3.6}, {"order": "spins opposed in 2/3 of the Mn–Mn pairs at 5.04 Å and all at 6.86 Å", "energy_meV_per_magnetic_atom": -3.6}, {"order": "spins opposed in none of the Mn–Mn pairs at 5.04 Å and all at 6.86 Å", "energy_meV_per_magnetic_atom": 0.0}, {"order": "parallel spins", "energy_meV_per_magnetic_atom": 0}]}, "structure": {"cell": {"a": 5.039, "c": 6.857}, "sites": [["Cs", "1a", 0, 0, 0], ["Mn", "1d", "1/3", "2/3", 0.5], ["I", "1f", "2/3", "1/3", 0.5], ["O", "6l", 0.3821, 0.0019, 0.6549]], "relaxed_in": "r²SCAN", "starting_structure": "a calculated one, made by putting other elements into a structure from the Materials Project or the Crystallography Open Database and relaxing it with the learned potential PET-OMat"}, "ground_state": {"method": "r²SCAN", "program": "dft", "energy_above_hull_meV_per_atom": 0}, "notes_on_the_results": {"notes": ["By their coarse meshes of k-points, the list's energies can be several meV off.", "Spins are opposed in 2/3 of the Mn–Mn pairs at 5.04 Å and in none at 6.86 Å. The spins form alternating (100) layers, 4.4 Å apart.", "This is the lowest state found from five collinear starts. The list's distances and energies, per Mn, are from rougher runs with fewer k-points, on the structure relaxed from parallel spins. With the full k-points, and relaxed only where that promised a gain, this state lies 3.6 meV per Mn below parallel spins. Relaxing this order promised next to no gain, so its structure is the one to which the parallel start relaxed. The list leaves out the state without moments, which lies at +2368.", "Without a U, the gap in r²SCAN of a compound with moments on an open d shell can be several times too narrow."]}}